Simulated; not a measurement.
{"formula": "HgCd4O5", "space_group": "C2/m", "property": "Seebeck coefficient against doping and temperature", "of": {"carriers": "holes"}, "method": {"name": "Boltzmann equation at a constant relaxation time, on HSE06's bands with spin–orbit coupling, as our own script fitted them to its levels and r²SCAN's", "program": "The DFT code and BoltzTraP2 26.3.1", "known_error": "In our tests on five undoped semimetals at 300 K, it had the wrong sign in two, and missed the measured coefficients by 8 to 79 μV/K, while it gave another, Fe₂VAl, a false gap of about 1 eV. In later tests with the DFT code on ScAs and WSi₂, whose bands overlap by over 1 eV, it had the right signs, and missed their small coefficients by up to 7 μV/K. Our only test on a doped crystal whose bands overlap by over 0.1 eV in r²SCAN was Cu₃SbSe₄, which is really a semiconductor, and there it missed measured coefficients by up to 370 μV/K."}, "notes": ["BoltzTraP2 interpolated the bands from 615 k-points that symmetry leaves distinct, and misses further points near the edges by about 4 meV.", "The undoped values hang on the gap, and the coefficient above all on the assumption that electrons and holes have the same relaxation time.", "Each mass is that of one parabolic band with as many holes and the same conductivity or Seebeck coefficient. Those are of the holes alone, and count the undoped crystal's own among them.", "The values without an axis are for grains of all orientations side by side. In so low a symmetry the axes are the conductivity's principal ones, which are found anew at each doping and temperature.", "While one sign of carrier conducts, the coefficient depends on how the relaxation time changes with energy, and not on its length. The second set of values has scattering in proportion to the density of states, which in doped crystals missed measurements by more, nearly always falling short, and sometimes had the wrong sign.", "Doping only moves the Fermi level in the static crystal's bands, which is crude at 10²¹ per cm³. Phonon drag and polarons are left out, and whether the crystal can be so doped or so heated isn't calculated."], "caution": "Some of these results are doubtful; see the notes after them.", "structure": {"cell": {"a": 11.124, "b": 3.349, "c": 8.218, "beta": 119.73}, "sites": [["Hg", "2a", 0, 0, 0], ["Cd", "4i", 0.2022, 0, 0.7983], ["Cd", "4i", 0.4023, 0, 0.6011], ["O", "2c", 0, 0, 0.5], ["O", "4i", 0.2018, 0, 0.3059], ["O", "4i", 0.3947, 0, 0.1059]], "relaxed_in": "r²SCAN", "starting_structure": "a calculated one from the Alexandria database"}, "values": {"seebeck_coefficient_microvolt_per_K": null}, "ground_state": {"method": "r²SCAN", "program": "dft", "energy_above_hull_meV_per_atom": 47, "magnetic_order": "none"}, "notes_on_the_results": {"notes": ["The fit to HSE06's levels misses by more than our check allows. So the figures are only a guide, and aren't counted as this crystal's values.", "The bands are r²SCAN's, corrected by a fit to HSE06's own levels at 66 k-points. Near the edges the fit misses a point that is left out of it by about 32 meV, on average.", "The bands have a gap of 0.28 eV, against an overlap of 0.32 eV in r²SCAN with spin–orbit coupling. HSE06 was made self-consistent on a thin k-mesh, which can widen a narrow gap by about 0.05 eV.", "Within 0.3 eV of their top, the valence bands have maxima at the zone-boundary point k = (0.5, 0.5, −0.5) (2 valleys), at the zone-boundary point k = (0, 0, 0.5) (one valley), at the zone-boundary point k = (1, 0, −0.5) (one valley, 0.01 eV lower), at the zone-boundary point k = (0.5, 0.5, −0.5) (2 valleys, 0.06 eV lower) and further off at other points. Here k is in the reciprocal axes of the conventional cell. Near the conduction band's bottom the fit misses one of HSE06's own levels by 35 meV. Valleys with a barrier of under 15 meV between them count as one.", "If the real crystal has a gap, even HSE06 may leave it too narrow or closed, since the structure was relaxed without one, which can move the bonds that set it.", "The undoped crystal's own electrons and holes change the coefficient by 10 μV/K or more up to 10¹⁸ per cm³ at 300 K, up to 10²⁰ at 600 K and up to 10²⁰ at 900 K, and the second set's often at heavier doping and lower temperature too. Those values, of which some even have their sign reversed, hang on the gap, and on giving electrons and holes the same relaxation time.", "The highest power factor is sought among the dopings of 10¹⁷ to 10²¹ per cm³ that give the coefficient the carriers' own sign, and leave the Fermi level within 0.5 eV of the gap. At 300, 600 and 900 K it is still rising at one of those limits.", "The remaining notes are on the crystal's structure and ground state.", "The ground state's bands, in r²SCAN, touch or overlap only slightly, and that functional can close a real gap.", "Spin–orbit coupling takes the ground state's density of states at the Fermi level from 0.05 to 0.03 per eV per atom."]}, "run_times": {"this_property": ["r²SCAN+SOC single point with band energies, 11 runs (10 atoms, 400 k-points): from 23 s (bands at 12 k-points) to 39 s (bands at 99 k-points) on 16 vCPUs (AMD EPYC), summing to 5.7 min.", "Gaussian-process model of a hybrid's correction to the bands, 5 runs: 2 to 3 s each on 4 vCPUs (AMD EPYC), summing to 12 s.", "HSE06+SOC single point with band energies, 4 runs (10 atoms, 30 k-points, light settings): from 59 s (bands at 18 k-points) to 62 s (bands at 12 k-points) on 16 vCPUs (AMD EPYC), summing to 4.0 min.", "BoltzTraP2, band interpolation and Boltzmann transport (10 atoms, 9 bands, 615 irreducible k-points): 8 s on 4 vCPUs (AMD EPYC).", "BoltzTraP2, band interpolation and search for valleys (10 atoms, 9 bands, 615 irreducible k-points): 7 s on 4 vCPUs (AMD EPYC).", "Together these used 2.6 vCPU-hours."]}}